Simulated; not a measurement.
{"material": "amorphous SiO₂/largely crystalline HfO₂ with an oxide layer of 75% In and 25% La", "family": "dipole layers between amorphous silica and largely crystalline hafnia", "design": {"dopant": "La", "codopant": "In", "share": 75}, "added_cations_1e14_per_cm2": {"In": 5.44, "La": 1.81}, "method": "Learned potentials made this structure. NEP89 quenched the two films, and PET-MAD relaxed them, and then, with every mass set to 25 u, melted the middle of the stack at 5000 K, held it at 3200 K for 4.5 ps, cooled it to 1400 K in 9 ps and then to 100 K, and relaxed it. r²SCAN at 500 eV (PAW, Γ point, dipole correction) then relaxed it for up to 12 steps, towards 0.12 eV/Å. Atoms tagged 0 stayed where the potentials put them, and those tagged 2 moved as one body. The undoped stacks' and crystalline oxides' values were calculated beforehand in the DFT code, with the same PAW files. A threshold shift is the vacuum step of a blank, which is the same stack with a layer of HfO₂, less this stack's.", "check_against_measurements": "This method missed its check: for six elements, differences between mean shifts were 0.32 V off, where 0.25 was allowed and predicting no change gives 0.44. That supports a large change's direction, and not its size. The other quantities are unchecked. No measured shift was compared for In.", "limits": "There is no silicon channel, gate metal or fixed charge, and the layer was put at the interface by hand. The potentials have no explicit long-range electrostatics. PET-MAD's energies favour large dipoles more than r²SCAN's do, so it probably exaggerates differences between layers. The slab's free faces can set its gap. The melt's height is fixed by an assumed volume for each oxide, which the added thickness mostly repeats.", "note": "This is one small glass. Its step scatters from glass to glass by 0.6 to 1.2 V, depending on the layer, so only the mean of many is a prediction. A state's shares are as the DFT code divides it among the atoms, and another division would give other shares.", "zero_of_the_shifts": "The blank only adds HfO₂ to HfO₂, which should shift nothing, yet its vacuum step lies 0.26 ± 0.05 V from that of the stack with no layer, for an unknown cause. So the zero of these shifts is unsure by about that much, and those from the blank were mostly more negative than the measured ones. This layer's mean shift is negative from the blank and positive from the stack with no layer, so the calculation doesn't show which way it moves a threshold.", "threshold_shift_of_all_cells_V": {"mean": -0.252, "standard_error": 0.069, "cells": 127, "mean_from_the_stack_with_no_layer": 0.016}, "r2SCAN": {"vacuum_step_hafnia_less_silica_eV": -1.751, "slab_gap_eV": 3.129, "highest_filled_state_shares": {"O": 0.95, "Si": 0.05, "Hf": 0.0, "In": 0.0, "La": 0.0}, "lowest_empty_state_shares": {"O": 0.55, "Si": 0.05, "Hf": 0.03, "In": 0.35, "La": 0.02}, "threshold_shift_V": 0.333, "largest_force_left_eV_per_angstrom": 0.092, "dopants": {"In": {"effective_coordination_number": 5.02, "oxygen_bond_angstrom": 2.138, "share_of_its_oxygens_on_Si": 0.55, "share_of_its_oxygens_on_Hf": 0.36}, "La": {"effective_coordination_number": 6.6, "oxygen_bond_angstrom": 2.511, "share_of_its_oxygens_on_Si": 0.57, "share_of_its_oxygens_on_Hf": 0.43}}, "Si_O_Si_bridges": 42, "oxygens_on_one_Si": 13, "O_O_bonds": 0}, "structure_from_the_learned_potentials": {"cell_angstrom": [10.5, 10.5, 29.0], "elements": "O O O O O O Si O O O O O Si Si O O Si O O Si O O Si Si O O O Si O Si Si O O O O O Si O O O Si O O Si Si Si O Si Si Si Si Si O O Si Si O O O O O Si O O Si O O O O O O O Hf O Hf Hf O Hf Hf Hf O Hf O O O O O O O Hf Hf O Hf Hf O O O O Hf O O O Hf O O O O Hf O O O O O Hf O O O Hf Hf Hf O Hf O O O Hf Hf O O O O O O O O O O Hf Hf O O O Hf O In La O In La O In In O In In O O O O O O O O O", "tags": "11011101000011110100001111110101011001101010001011111001111110011000000121112121222212212121211121221121211211122111211112222122112212222121112211111111111111111111", "positions_angstrom": [[9.163, 7.605, 11.708], [3.519, 2.141, 12.002], [5.738, 10.232, 6.375], [7.591, 9.172, 13.163], [5.066, 1.973, 15.262], [5.091, 1.459, 10.169], [6.43, 6.566, 7.603], [7.035, 4.684, 18.064], [1.25, 0.537, 7.488], [0.655, 1.933, 5.368], [3.642, 8.702, 6.813], [6.142, 5.999, 9.125], [4.736, 0.529, 14.533], [5.309, 7.336, 10.142], [10.051, 1.293, 9.14], [5.56, 0.373, 13.118], [0.728, 7.141, 8.004], [1.996, 1.987, 9.775], [9.621, 7.134, 5.457], [8.644, 1.46, 8.342], [10.139, 5.967, 7.762], [3.02, 0.403, 5.695], [4.155, 5.405, 12.153], [9.601, 4.157, 12.486], [5.404, 9.143, 10.002], [7.789, 0.785, 11.631], [1.183, 7.606, 12.332], [0.183, 9.376, 15.75], [0.461, 9.756, 5.262], [7.2, 0.268, 13.051], [0.999, 1.764, 8.525], [4.307, 6.81, 11.418], [2.16, 6.698, 7.352], [0.623, 7.2, 9.722], [6.413, 2.96, 11.658], [4.944, 6.432, 6.889], [1.363, 0.512, 5.872], [7.728, 2.323, 9.379], [7.764, 1.014, 14.347], [7.773, 0.113, 8.116], [4.531, 10.457, 9.756], [8.379, 9.39, 5.946], [4.284, 4.232, 10.999], [7.14, 9.61, 7.003], [4.124, 10.233, 6.752], [3.674, 7.267, 7.524], [5.247, 9.812, 15.531], [10.28, 2.947, 6.352], [0.098, 6.958, 11.261], [7.674, 7.745, 12.345], [2.472, 1.232, 11.131], [7.76, 2.286, 10.995], [8.204, 4.593, 13.176], [0.056, 8.493, 7.409], [9.87, 8.713, 5.956], [4.864, 2.717, 11.186], [1.29, 0.782, 12.141], [10.423, 5.377, 11.757], [5.434, 5.102, 13.148], [7.311, 6.833, 13.753], [9.136, 3.05, 11.414], [9.252, 5.818, 6.405], [8.962, 2.128, 6.89], [6.663, 7.415, 11.192], [6.884, 5.219, 13.852], [9.746, 4.379, 5.761], [3.961, 7.389, 9.119], [6.796, 8.162, 7.666], [7.65, 5.815, 6.811], [4.055, 0.388, 8.246], [0.745, 3.134, 7.668], [3.171, 10.311, 10.727], [5.365, 6.738, 22.208], [8.759, 1.753, 19.9], [5.373, 0.511, 18.493], [8.912, 5.674, 18.166], [5.364, 2.854, 23.681], [7.286, 8.515, 19.577], [3.615, 4.15, 23.311], [2.026, 0.506, 18.287], [1.865, 2.854, 23.683], [7.116, 9.401, 23.308], [0.115, 0.371, 21.922], [7.115, 2.9, 21.726], [1.76, 2.779, 15.65], [5.367, 8.106, 23.679], [5.365, 0.046, 23.733], [0.222, 1.414, 18.222], [3.613, 2.899, 21.726], [1.851, 5.71, 18.22], [3.615, 9.4, 23.308], [7.02, 9.886, 17.92], [7.113, 4.15, 23.311], [0.135, 3.01, 19.588], [3.146, 0.434, 14.201], [0.223, 4.32, 17.996], [3.615, 0.372, 21.919], [5.395, 1.764, 20.084], [8.863, 6.736, 22.209], [0.118, 8.151, 21.722], [10.495, 7.867, 15.206], [9.018, 2.31, 16.532], [0.115, 9.398, 23.31], [1.92, 1.753, 20.07], [3.616, 5.623, 21.922], [1.917, 6.987, 20.086], [1.794, 9.526, 19.634], [1.864, 6.736, 22.206], [9.069, 5.419, 16.234], [0.448, 10.274, 14.396], [3.774, 4.615, 17.814], [8.865, 8.105, 23.68], [8.864, 0.047, 23.738], [7.095, 3.256, 19.585], [1.935, 4.281, 19.72], [8.91, 4.259, 19.73], [0.116, 2.898, 21.729], [8.753, 0.761, 17.959], [0.122, 8.247, 19.668], [3.656, 3.212, 19.6], [3.8, 9.747, 17.985], [5.366, 1.487, 22.208], [3.616, 8.149, 21.724], [1.865, 5.296, 23.734], [5.364, 5.296, 23.735], [5.428, 5.889, 18.199], [1.865, 1.486, 22.21], [8.866, 2.855, 23.683], [6.869, 1.921, 17.922], [5.33, 4.316, 19.84], [8.861, 5.296, 23.737], [7.114, 5.622, 21.921], [3.339, 7.191, 18.014], [7.118, 8.151, 21.723], [1.864, 8.104, 23.677], [7.117, 0.374, 21.92], [1.866, 0.046, 23.736], [3.617, 8.39, 19.636], [0.114, 4.15, 23.312], [5.431, 9.555, 19.908], [5.347, 7.043, 19.89], [8.869, 7.076, 20.111], [8.867, 1.488, 22.212], [0.113, 5.622, 21.923], [1.47, 6.602, 14.289], [7.341, 8.323, 15.861], [3.665, 1.78, 18.107], [1.205, 1.679, 14.056], [3.74, 4.097, 15.376], [1.818, 5.505, 16.053], [3.772, 8.407, 16.253], [2.016, 9.422, 13.087], [0.155, 6.949, 18.159], [7.151, 2.51, 15.664], [10.423, 3.877, 15.922], [1.422, 9.698, 16.787], [9.101, 9.566, 19.361], [5.363, 6.959, 16.406], [0.013, 3.505, 13.684], [7.412, 7.229, 18.025], [6.534, 4.443, 15.232], [9.292, 9.818, 16.511], [2.933, 5.245, 13.257], [2.892, 8.1, 14.449]]}, "structure_after_r2SCAN": {"cell_angstrom": [10.5, 10.5, 29.0], "elements": "O O O O O O Si O O O O O Si Si O O Si O O Si O O Si Si O O O Si O Si Si O O O O O Si O O O Si O O Si Si Si O Si Si Si Si Si O O Si Si O O O O O Si O O Si O O O O O O O Hf O Hf Hf O Hf Hf Hf O Hf O O O O O O O Hf Hf O Hf Hf O O O O Hf O O O Hf O O O O Hf O O O O O Hf O O O Hf Hf Hf O Hf O O O Hf Hf O O O O O O O O O O Hf Hf O O O Hf O In La O In La O In In O In In O O O O O O O O O", "tags": "11011101000011110100001111110101011001101010001011111001111110011000000121112121222212212121211121221121211211122111211112222122112212222121112211111111111111111111", "positions_angstrom": [[9.37, 7.609, 11.543], [3.72, 2.24, 11.868], [5.738, 10.232, 6.375], [7.875, 9.194, 12.948], [5.476, 2.023, 14.936], [5.273, 1.471, 10.058], [6.43, 6.566, 7.603], [7.581, 4.757, 17.746], [1.25, 0.537, 7.488], [0.655, 1.933, 5.368], [3.642, 8.702, 6.813], [6.142, 5.999, 9.125], [5.111, 0.576, 14.262], [5.398, 7.368, 10.062], [10.058, 1.283, 9.146], [5.887, 0.402, 12.825], [0.728, 7.141, 8.004], [2.102, 2.023, 9.672], [9.621, 7.134, 5.457], [8.644, 1.46, 8.342], [10.139, 5.967, 7.762], [3.02, 0.403, 5.695], [4.414, 5.4, 12.01], [9.865, 4.175, 12.369], [5.48, 9.146, 9.91], [8.128, 0.846, 11.444], [1.438, 7.672, 12.166], [0.647, 9.322, 15.503], [0.461, 9.756, 5.262], [7.52, 0.289, 12.833], [0.999, 1.764, 8.525], [4.511, 6.856, 11.389], [2.16, 6.698, 7.352], [0.77, 7.224, 9.654], [6.615, 2.942, 11.619], [4.944, 6.432, 6.889], [1.363, 0.512, 5.872], [7.777, 2.43, 9.301], [8.09, 0.983, 14.153], [7.773, 0.113, 8.116], [4.653, 10.483, 9.704], [8.379, 9.39, 5.946], [4.576, 4.27, 10.826], [7.14, 9.61, 7.003], [4.124, 10.233, 6.752], [3.674, 7.267, 7.524], [5.682, 9.896, 15.257], [10.28, 2.947, 6.352], [0.319, 6.991, 11.188], [7.884, 7.767, 12.136], [2.627, 1.35, 11.038], [7.976, 2.37, 10.899], [8.471, 4.555, 13.109], [0.056, 8.493, 7.409], [9.87, 8.713, 5.956], [5.09, 2.741, 11.057], [1.453, 0.894, 12.011], [10.686, 5.427, 11.718], [5.698, 5.1, 13.009], [7.574, 6.848, 13.524], [9.342, 3.176, 11.223], [9.252, 5.818, 6.405], [8.962, 2.128, 6.89], [6.847, 7.492, 11.006], [7.153, 5.256, 13.712], [9.746, 4.379, 5.761], [3.961, 7.389, 9.119], [6.796, 8.162, 7.666], [7.65, 5.815, 6.811], [4.055, 0.388, 8.246], [0.745, 3.134, 7.668], [3.334, 10.379, 10.739], [5.92, 6.809, 21.818], [9.282, 1.819, 19.523], [5.879, 0.565, 18.113], [9.434, 5.753, 17.85], [5.919, 2.925, 23.292], [7.819, 8.588, 19.206], [4.169, 4.221, 22.922], [2.547, 0.578, 17.92], [2.42, 2.925, 23.294], [7.671, 9.472, 22.919], [0.67, 0.442, 21.533], [7.669, 2.971, 21.337], [2.154, 2.754, 15.456], [5.922, 8.177, 23.289], [5.919, 0.117, 23.344], [0.737, 1.467, 17.863], [4.168, 2.97, 21.337], [2.37, 5.779, 17.884], [4.17, 9.471, 22.919], [7.544, 9.965, 17.578], [7.667, 4.221, 22.922], [0.666, 3.071, 19.219], [3.519, 0.446, 13.975], [0.722, 4.397, 17.678], [4.17, 0.443, 21.53], [5.932, 1.83, 19.7], [9.418, 6.807, 21.82], [0.673, 8.221, 21.333], [10.881, 7.82, 15.004], [9.5, 2.35, 16.168], [0.67, 9.469, 22.92], [2.47, 1.814, 19.681], [4.171, 5.694, 21.532], [2.457, 7.06, 19.714], [2.334, 9.607, 19.285], [2.419, 6.807, 21.817], [9.526, 5.476, 15.914], [0.876, 10.183, 14.138], [4.304, 4.678, 17.471], [9.42, 8.176, 23.29], [9.419, 0.118, 23.348], [7.619, 3.328, 19.224], [2.467, 4.336, 19.364], [9.444, 4.32, 19.4], [0.67, 2.969, 21.34], [9.269, 0.831, 17.602], [0.667, 8.344, 19.287], [4.197, 3.282, 19.213], [4.302, 9.808, 17.629], [5.921, 1.558, 21.819], [4.171, 8.22, 21.335], [2.419, 5.367, 23.345], [5.919, 5.367, 23.346], [5.972, 5.956, 17.809], [2.42, 1.557, 21.821], [9.421, 2.926, 23.294], [7.358, 1.998, 17.546], [5.86, 4.385, 19.481], [9.416, 5.367, 23.348], [7.668, 5.693, 21.532], [3.851, 7.252, 17.644], [7.673, 8.222, 21.334], [2.419, 8.175, 23.288], [7.672, 0.445, 21.531], [2.42, 0.116, 23.347], [4.146, 8.455, 19.258], [0.669, 4.221, 22.923], [5.95, 9.624, 19.536], [5.886, 7.11, 19.498], [9.415, 7.148, 19.733], [9.422, 1.558, 21.822], [0.667, 5.693, 21.534], [1.848, 6.632, 14.046], [7.818, 8.44, 15.532], [4.187, 1.847, 17.718], [1.49, 1.632, 13.938], [4.126, 4.055, 15.107], [2.274, 5.532, 15.78], [4.242, 8.445, 15.891], [2.447, 9.454, 12.774], [0.688, 7.025, 17.806], [7.573, 2.583, 15.392], [10.869, 3.941, 15.635], [1.894, 9.663, 16.515], [9.63, 9.637, 19.012], [5.884, 7.066, 16.068], [0.316, 3.462, 13.481], [7.946, 7.305, 17.664], [6.816, 4.51, 15.111], [9.782, 9.851, 16.231], [3.185, 5.188, 13.063], [3.312, 8.105, 14.124]]}, "run_times": ["melt and quench of 2 cells with the learned potential PET-MAD, 64 runs (164 atoms): 2,007 to 5,425 s each on 4 vCPUs (AMD EPYC, Intel Xeon).", "r²SCAN relaxation, 127 runs (164 atoms): 134 to 1,088 s each on 16 vCPUs (AMD EPYC, Intel Xeon).", "HSE06 single point, 4 runs (164 atoms): 428 to 749 s each on 16 vCPUs (AMD EPYC)."]}